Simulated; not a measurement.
{"material": "amorphous Ni₆₄Zr₂₀Ta₁₆", "family": "amorphous metals", "design": {"base": "Ni", "second": "Ta", "second_percent": 16, "third": "Zr", "third_percent": 20, "fourth": null, "fourth_percent": 0}, "nominal_atomic_percent": {"Ni": 64.0, "Ta": 16.0, "Zr": 20.0}, "method": "One cell of this glass, which learned potentials quenched from the melt and DFT then relaxed. One cell's values scatter about the glass's. So fast a quench leaves more disorder than a real glass has, and the composition may really crystallise or unmix. VASP then calculated the cells in r²SCAN at one k-point, without spin. A cell counts as relaxed if no force is over 0.15 eV/Å. For the moduli, our DFT code relaxed the atoms of this cell further, to a tolerance of 0.01 eV/Å, in r²SCAN at one k-point, at VASP's volume and with spin treated as in VASP. No atom moved by more than 0.03 Å. Our DFT code then relaxed the atoms again under each of six strains, at ±1%. A cell gives no moduli if an atom then moves by over 0.15 Å. One k-point is coarse for a metal, so a finer mesh could move the moduli either way. The moduli are Voigt's averages, an upper bound. Neighbours are counted within the mean of their solid-angle shells, and their means are over the atoms. The mean bond length averages each kind of bond's median. The formation energy is from the elements' crystals and molecules, whose runs had their own cutoff and k-meshes, with no correction.", "check_against_measurements": {"summary": "Against measurements on amorphous metals, this method's mean error, and its root-mean-square error in a change, were: density 3% high and 9% (31 cases); Young's modulus 9% low and 17% (58 cases, and 2 with no value). Over amorphous materials of all sorts, they were 1% high and 2% for 50 bond lengths, and 1% high and 13% for 53 coordination numbers. No formation energy or thermal conductivity was compared. Magnetisations were compared almost only for alloys rich in Fe, Co and Ni. The spins start parallel, so a dilute alloy can keep a moment here and really be no ferromagnet, as Co₄₅Y₅₅ did, with 0.12 T. Moduli for which DFT relaxed the atoms under strain, as here, weren't compared with measurements. In those that were, a learned potential proposed how the atoms shift, which relaxes them less fully, and so gives stiffer values. So this record's method is probably further below measured moduli, on average, than that comparison shows.", "properties": {"density": {"bar": "missed, with an error in a change of 9%, against a bar of 5.5% and 80% for predicting no change", "least_change_taken_as_resolved": "10%"}, "Young's modulus": {"bar": "unchecked", "least_change_taken_as_resolved": "22%"}}}, "atoms_in_the_cell": {"Ni": 64, "Ta": 16, "Zr": 20}, "density_g_per_cm3": 10.064, "youngs_modulus_gpa": 111.421, "mean_coordination": 11.9, "mean_bond_length_angstrom": 2.689, "formation_energy_ev_per_atom": -0.268, "bulk_modulus_gpa": 182.045, "shear_modulus_gpa": 39.85, "failures": [], "structure_from_the_learned_potential": {"cubic_cell_side_angstrom": 11.197, "positions_angstrom": {"Ni": [[7.354, 7.059, 0.958], [2.871, 10.224, 5.191], [9.401, 4.206, 9.842], [6.308, 9.477, 7.59], [4.164, 4.013, 0.806], [5.259, 4.783, 9.63], [9.197, 0.827, 2.273], [2.75, 10.677, 9.711], [9.253, 10.494, 11.05], [6.376, 4.984, 7.542], [6.733, 0.171, 2.678], [0.529, 2.2, 6.303], [9.411, 6.941, 2.8], [4.559, 9.061, 9.992], [3.302, 2.647, 2.975], [5.158, 2.364, 10.3], [10.821, 8.536, 3.928], [4.77, 0.086, 6.152], [2.646, 0.278, 7.364], [7.746, 0.001, 8.791], [4.668, 11.143, 0.168], [10.835, 0.951, 0.229], [5.684, 9.126, 1.289], [9.6, 3.043, 3.644], [8.083, 1.382, 4.44], [10.77, 4.712, 2.241], [6.805, 1.216, 6.773], [10.644, 8.547, 0.979], [1.709, 5.225, 5.71], [9.037, 8.123, 10.562], [11.163, 6.047, 4.281], [1.06, 9.667, 8.22], [2.448, 3.301, 7.298], [1.847, 9.421, 3.225], [8.412, 8.251, 4.538], [6.087, 4.884, 5.066], [4.261, 6.509, 5.0], [0.419, 2.981, 10.561], [5.656, 7.275, 8.681], [3.663, 7.869, 2.824], [1.706, 4.009, 1.388], [0.263, 2.205, 2.104], [7.418, 2.454, 2.348], [3.359, 6.929, 9.482], [9.418, 1.53, 9.637], [4.749, 8.778, 5.171], [8.572, 5.913, 5.112], [8.167, 7.869, 8.238], [3.132, 1.812, 9.154], [8.726, 9.536, 6.595], [0.562, 10.144, 10.676], [0.423, 5.275, 10.976], [1.541, 7.204, 7.46], [9.767, 3.029, 7.755], [9.367, 10.454, 4.287], [1.857, 0.668, 3.292], [2.522, 6.273, 0.621], [3.825, 3.924, 5.151], [5.179, 1.923, 1.616], [5.517, 4.124, 2.793], [10.353, 4.276, 5.732], [10.091, 6.533, 9.136], [8.819, 5.317, 7.493], [10.813, 1.148, 4.263]], "Ta": [[6.709, 3.985, 0.429], [7.894, 3.5, 5.948], [5.141, 0.223, 8.832], [6.928, 9.138, 10.197], [7.427, 2.852, 8.939], [0.826, 7.062, 2.182], [9.463, 2.985, 0.828], [1.991, 7.637, 4.974], [6.709, 7.202, 6.298], [9.502, 6.011, 0.517], [0.015, 10.632, 2.202], [9.89, 9.705, 8.792], [2.881, 1.588, 5.294], [0.955, 3.456, 4.088], [5.672, 2.116, 4.271], [7.527, 5.966, 9.622]], "Zr": [[0.496, 10.391, 5.724], [8.026, 4.822, 2.992], [3.545, 8.985, 7.546], [0.664, 1.138, 8.813], [10.31, 7.358, 6.46], [4.988, 6.701, 0.333], [7.195, 0.872, 0.162], [8.334, 9.308, 2.006], [3.768, 5.713, 7.278], [3.216, 5.307, 3.02], [2.476, 1.457, 0.645], [4.273, 10.765, 3.014], [6.829, 10.279, 4.991], [0.4, 4.715, 8.057], [2.744, 4.25, 10.01], [9.34, 0.869, 6.672], [0.938, 7.646, 9.973], [2.771, 9.208, 0.729], [4.916, 2.815, 7.311], [6.152, 7.31, 3.332]]}}, "structure_relaxed_by_dft": {"cubic_cell_side_angstrom": 11.183, "positions_angstrom": {"Ni": [[7.34, 7.032, 0.968], [2.835, 10.257, 5.22], [9.43, 4.234, 9.906], [6.645, 9.661, 7.558], [4.203, 4.076, 0.793], [5.28, 4.822, 9.579], [9.161, 0.806, 2.348], [2.824, 10.763, 9.709], [9.266, 10.483, 10.801], [6.449, 5.146, 7.498], [6.745, 0.226, 2.65], [0.488, 2.084, 6.335], [9.522, 7.041, 2.664], [4.439, 9.05, 9.994], [3.273, 2.608, 2.959], [5.183, 2.428, 10.3], [10.829, 8.476, 4.004], [4.764, 0.127, 6.117], [2.602, 0.345, 7.367], [7.897, 0.148, 8.891], [4.793, 11.138, 0.173], [10.713, 0.931, 0.368], [5.694, 9.136, 1.325], [9.623, 2.945, 3.653], [8.065, 1.312, 4.495], [10.884, 4.715, 2.21], [6.806, 1.158, 6.798], [10.626, 8.589, 0.775], [1.593, 5.212, 5.828], [8.888, 8.102, 10.501], [0.136, 5.994, 4.142], [1.123, 9.726, 8.279], [2.419, 3.259, 7.273], [1.893, 9.388, 3.252], [8.282, 8.043, 4.4], [5.943, 4.747, 5.148], [4.18, 6.421, 4.909], [0.402, 2.956, 10.633], [5.659, 7.376, 8.662], [3.613, 7.776, 2.656], [1.76, 3.94, 1.307], [0.36, 2.201, 2.134], [7.43, 2.564, 2.488], [3.387, 6.885, 9.427], [9.43, 1.763, 9.799], [4.533, 8.747, 4.806], [8.048, 5.943, 5.672], [8.119, 7.633, 7.98], [3.176, 1.848, 9.085], [8.883, 9.261, 6.328], [0.645, 10.23, 10.682], [0.474, 5.286, 10.946], [1.474, 7.263, 7.423], [9.745, 2.876, 7.747], [9.328, 10.337, 4.196], [1.859, 0.619, 3.227], [2.535, 6.254, 0.608], [3.687, 3.897, 5.123], [5.22, 1.995, 1.612], [5.522, 4.226, 2.829], [10.257, 4.306, 5.711], [10.127, 6.602, 9.1], [8.851, 5.084, 7.701], [10.819, 1.034, 4.297]], "Ta": [[6.74, 4.063, 0.567], [7.88, 3.381, 5.996], [5.263, 0.295, 8.826], [6.825, 9.229, 10.137], [7.381, 2.932, 9.001], [0.853, 7.192, 2.091], [9.458, 3.053, 0.978], [1.991, 7.591, 4.96], [6.246, 7.476, 6.236], [9.509, 6.018, 0.514], [0.007, 10.539, 2.232], [9.85, 9.396, 8.621], [2.852, 1.572, 5.283], [0.903, 3.426, 4.202], [5.638, 2.169, 4.285], [7.501, 5.996, 9.663]], "Zr": [[0.505, 10.257, 5.8], [8.265, 4.953, 3.304], [3.64, 9.031, 7.456], [0.587, 1.093, 8.9], [10.307, 7.042, 6.314], [4.96, 6.743, 0.303], [7.271, 0.962, 0.204], [8.306, 9.333, 1.889], [3.718, 5.724, 7.248], [3.086, 5.259, 2.963], [2.551, 1.446, 0.613], [4.272, 10.839, 2.993], [6.78, 10.228, 4.929], [0.369, 4.618, 8.098], [2.772, 4.217, 9.984], [9.295, 0.643, 6.684], [1.025, 7.67, 9.945], [2.755, 9.303, 0.74], [4.967, 2.916, 7.28], [6.123, 7.177, 3.269]]}}, "run_times": ["tight r²SCAN relaxation in our DFT code, 6 runs (100 atoms): 40 to 126 s each on 16 vCPUs (AMD EPYC).", "r²SCAN relaxations in our DFT code at a strain of each sign, 32 runs (100 atoms): 60 to 229 s each on 16 vCPUs (AMD EPYC, Intel Xeon)."]}